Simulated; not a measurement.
{"formula": "Pt5P2", "space_group": "C2/c", "property": "surface energy and work function", "of": {"face": "(1 1 0)", "terminations": ["Pt, with Pt at 0.11 Å and P at 0.32 Å beneath it as cut", "P, with Pt at 0.44 Å beneath it as cut"]}, "method": {"name": "r²SCAN on a slab", "program": "dft", "known_error": "In our r²SCAN tests, work functions were 0.2 eV too low on average and up to 0.7 (37 faces of 16 crystals), and five elements' mean surface energies within 21% of measurement; compounds' are untested."}, "notes": ["The surface stress is rough: in our test on one face of a metal, it went from 0.8 to 1.9 N/m with the mesh and the thickness.", "The cut breaks 22.3 Pt–Pt (2.77 to 2.87 Å) and 11.2 Pt–P (2.33 to 2.40 Å) bonds per nm², for the two new faces together.", "The slab's two sides differ, so its energy and stress are their means, and any pair of numbers is in the order of the terminations.", "The slab is bare and stoichiometric. A learned potential (PET-OMat) chose its cut and starting positions, from which r²SCAN relaxed it, with its middle held. A reconstruction may have been missed, and no other thickness was tried.", "The values leave out spin–orbit coupling."], "values": {"mean_surface_energy_J_per_m2": 1.46, "work_function_eV": [5.16, 5.27], "mean_tensile_surface_stress_averaged_over_directions_N_per_m": 1.8, "outer_atoms_move_out_from_slab_middle_A": [{"Pt": -0.27}, {"P": -0.11}]}, "structure": {"cell": {"a": 10.874, "b": 5.41, "c": 7.466, "beta": 99.65}, "sites": [["Pt", "4e", 0, 0.1109, 0.25], ["Pt", "8f", 0.1189, 0.2744, 0.9687], ["Pt", "8f", 0.1443, 0.2254, 0.5961], ["P", "8f", 0.1585, 0.4058, 0.2767]], "relaxed_in": "r²SCAN", "starting_structure": "a calculated one from the Materials Project", "slab": {"atoms": 42, "thickness_A": 14.5, "surface_cell": {"a": 6.07, "b": 7.47, "gamma": 98.6}}}, "ground_state": {"method": "r²SCAN", "program": "dft", "energy_above_hull_meV_per_atom": 0, "magnetic_order": "none"}, "run_times": {"this_property": ["The learned potential PET-OMat, first guess at the structure, which DFT may not use (14 atoms): 8 s on 4 vCPUs (AMD EPYC).", "The learned potential PET-OMat, screening and relaxations of candidate slabs, 3 runs (at most 112 atoms): from 61 s (1 face) to 6.6 min (16 faces) on 16 vCPUs, summing to 8.8 min.", "r²SCAN relaxation in a fixed cell, 3 runs (cell with vacuum): from 26 s (28 atoms, 35 k-points, 5 steps) to 82 s (42 atoms, 30 k-points, 5 steps) on 16 vCPUs (AMD EPYC), summing to 2.5 min.", "r²SCAN single point, 6 runs: from 36 s (28 atoms, 80 k-points, cell with vacuum) to 2.0 min (42 atoms, 72 k-points, cell with vacuum) on 16 vCPUs (AMD EPYC), summing to 5.8 min.", "Together these used 4.6 vCPU-hours.", "These runs were for 3 cuts of its faces together."]}}